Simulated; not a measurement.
{"formula": "MgRuIn4", "space_group": "I4/mcm", "property": "optical response and colour of a metal", "method": {"name": "r²SCAN", "program": "dft", "known_error": "In our tests on 21 metals, its reflectance near 633 nm missed the measured one by 4 percentage points in the median, but by 19 to 28 in copper, TiN and AuAl₂, and in an earlier test by 38 in VN."}, "notes": ["The spectrum is that of independent particles, without local fields or spin–orbit coupling. The free electrons' damping isn't calculated, but taken as 0.1 eV. The transitions between bands are smeared by 0.1 eV, and their lifetimes, which would smooth peaks and dips, are left out.", "A reflectance is a flat surface's at normal incidence, and the colour is that of its mirror reflection in daylight. They and ε are means over polarisations. The film is free-standing and has that mean ε, and the sunlight is AM1.5G. The sphere is far smaller than the wavelength, and a value for a range is a mean over photon energy. The dip is the lowest clear local minimum from 390 to 750 nm, and its place is only rough.", "The lowest plasmon is taken as the first energy at which ε₁ rises through zero with an ε₂ under 2, or under 5 if that zero is sharp. The strongest peak of energy loss can lie far higher. Over 8 eV ε₁ often grazes zero, so the plasmon can be many eV wide, and another zero could have counted. Its energy hasn't been tested against measurement."], "values": {"unscreened_plasma_energy_of_free_electrons_eV": 3.82, "least_unscreened_plasma_energy_over_polarisations_eV": 3.64, "polarisation_of_plasmon_and_onset": "along c", "lowest_plasmon_eV": 12.53, "interband_onset_eV": null, "reflectance_percent": {"450 nm": 52, "550 nm": 53, "633 nm": 50, "650 nm": 52}, "permittivity_at_633_nm": {"ε1": 1.5, "ε2": 18}, "dip_in_reflectance": {"wavelength_nm": 610, "reflectance_percent": 49}, "interband_ε2": {"0.5 eV": 68, "0.75 eV": 42, "1 eV": 34, "1.25 eV": 27, "1.5 eV": 24, "2 eV": 18, "3 eV": 22, "5 eV": 6.6}, "colour_CIELAB": {"L*": 77, "a*": -2, "b*": -1, "C*": 2}, "sunlight_absorbed_by_an_opaque_piece_percent": 41, "daylight_through_a_10_nm_film_percent": 22, "width_of_hyperbolic_range_eV": 0.0, "absorption_of_a_small_sphere_in_water_um2_per_um3": {"400 to 700 nm": 12, "700 to 1350 nm": 5.5}, "mean_interband_ε2_from_800_to_2500_nm": 36}, "structure": {"cell": {"a": 6.862, "c": 11.05}, "sites": [["Mg", "4c", 0, 0, 0], ["Ru", "4a", 0, 0, 0.25], ["In", "16l", 0.1622, 0.6622, 0.1419]], "relaxed_in": "r²SCAN", "starting_structure": "a calculated one from the Alexandria database"}, "ground_state": {"method": "r²SCAN", "program": "dft", "energy_above_hull_meV_per_atom": 83, "magnetic_order": "none"}, "notes_on_the_results": {"notes": ["The free electrons' plasma energy is 3.82 eV (3.6 across c and 4.2 along c). The plasmon is given for light polarised along c, where the crystal conducts best. That polarisation's ε₁ first rises through zero at 1.50 eV, but with an ε₂ of 25 that is too damped to count as a plasmon. The lowest zero that is sharp, or has little loss, is the plasmon at 12.53 eV.", "For light polarised along c, the ε₂ of the transitions between bands is already over 1 at 0.3 eV, the lowest energy that is looked at, so no onset is given. A clear window, in which it stays under 1 just above the plasmon, is looked for only where the plasmon lies under 5 eV.", "At 633 nm, by axis, ε is 2.4 + 15i across c and −0.15 + 25i along c. Depending on the polarisation, it reflects 46% across c and 57% along c, a contrast of 11 points.", "The absorption of a small sphere of it in water has no strong, clear peak between 0.5 and 5 eV, but rises to 73 μm² per μm³ by 5 eV. The sphere's plasmon needs ε₁ near −3.5 and a small ε₂.", "From 1.95 eV to 2.62 eV, ε₁ is negative for one polarisation and positive for another, and that is the widest of several such stretches. But to count as hyperbolic it has to be larger in size than ε₂ in both, and no such range is 0.05 eV wide. Within that stretch it comes nearest at 2.48 eV, where ε is 2.2 + 20i across c and −2.2 + 20i along c."]}, "run_times": {"this_property": ["r²SCAN single point with independent-particle optics (12 atoms, 245 k-points, 164 bands, k·p interpolation between the k-points): 94 s on 4 vCPUs (AMD EPYC)."]}}